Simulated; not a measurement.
{"formula": "LaCo2Ga3", "space_group": "Cmcm", "property": "orbital make-up of the electronic states", "method": {"name": "r²SCAN, with Löwdin's projections of the states", "program": "our DFT code", "known_error": "In our tests on 61 crystals, our DFT code and VASP agreed within 0.05 eV on a centre and 1 point on a share nine times in ten, but another choice of orbitals often changes a share by 10 to 60% of itself, and typically moves a centre by 0.1 eV, or by 0.3 for an early metal's d and 0.7 for a metal's p."}, "notes": ["Our DFT code projects the states on free atoms' orbitals, made orthogonal by Löwdin's method, and our own script averages over energy, so counts and shares are approximate.", "A shell's centre is the mean energy of the middle 80% of its filled states, over all its element's atoms, and its marks are the means around their 10% and 90% points. Its count includes its share of the bonds, so a formally empty shell has one too.", "Energies are from the Fermi level, and states are counted down to −12 eV, or −17 for La 5d, Ga 4s and Ga 4p. A shell may have gaps between its marks, so its centre is a mean and needn't be a level. Weight in a distant band can pull a mark far out, and the centre too.", "Densities of states are of both spins, and are converged to about 5%, except beside narrow peaks and in dips. Those at the Fermi level are averaged over about 0.1 eV, so beside a steep edge they take in its tail.", "The rest of the states lies in shells that aren't named, such as most elements' outer s, or in no orbital, as between the atoms. Most metals' empty p shells aren't projected on, so their neighbours' counts and shares take in part of that weight.", "The d shell of La is wide enough to take in part of the neighbours' states, so its weight in the filled states and at the Fermi level can be too high.", "The f shell of La is empty in the free atom, so its count is mixed in from other states, and its weight in the filled states and at the Fermi level depends much on the projection.", "The remaining notes are on the crystal's structure and ground state.", "r²SCAN puts the magnetic metals Cr, Fe and Co too low in energy beside many of their compounds, so one that has been made can seem unstable, most of all where that element is among its competing phases.", "r²SCAN can give a metal moments that are too large, or that the real one lacks, and can choose the wrong order."], "values": {"filled_shells": {"La 5d": {"electrons_per_atom": 2.2, "centre_eV": -2.55, "lower_mark_eV": -7.3, "upper_mark_eV": -0.5}, "La 4f": {"electrons_per_atom": 0.2, "centre_eV": -1.72, "lower_mark_eV": -4.9, "upper_mark_eV": -0.3}, "Co 3d": {"electrons_per_atom": 7.8, "centre_eV": -2.38, "lower_mark_eV": -4.0, "upper_mark_eV": -0.9}, "Ga 4s": {"electrons_per_atom": 1.1, "centre_eV": -7.12, "lower_mark_eV": -9.7, "upper_mark_eV": -3.1}, "Ga 4p": {"electrons_per_atom": 2.3, "centre_eV": -3.46, "lower_mark_eV": -7.7, "upper_mark_eV": -1.0}}, "states_at_the_fermi_level_per_eV_per_atom": 0.31, "mean_states_per_eV_per_atom_in_ranges_from_the_fermi_level": {"−1.5 to 0 eV": 0.69, "−0.3 to 0 eV": 0.32, "0 to 0.3 eV": 0.48, "0 to 1.5 eV": 0.67}, "shares_at_the_fermi_level_percent": {"Co 3d": 50, "La 5d": 22, "Ga 4p": 20, "La 4f": 2, "Ga 4s": 2, "the rest": 5}, "states_at_the_fermi_level_per_eV_per_atom_of_its_element": {"La 5d": 0.41, "La 4f": 0.042, "Co 3d": 0.47, "Ga 4s": 0.01, "Ga 4p": 0.12}}, "structure": {"cell": {"a": 10.05, "b": 8.029, "c": 5.006}, "sites": [["La", "4c", 0, 0.1608, 0.25], ["Co", "8e", 0.2906, 0, 0], ["Ga", "4c", 0, 0.5617, 0.25], ["Ga", "8g", 0.1919, 0.7753, 0.25]], "relaxed_in": "r²SCAN", "starting_structure": "a calculated one from the Alexandria database"}, "ground_state": {"method": "r²SCAN", "program": "our DFT code", "energy_above_hull_meV_per_atom": 32, "magnetic_order": "antiferromagnetic"}, "notes_on_the_results": {"notes": ["Within 1.5 eV of the Fermi level the density of states, per eV and atom and averaged over about 0.1 eV, is highest (1.06) at −1.20 eV. Within 1.5 eV of the Fermi level it is lowest (0.28) at −0.05 eV."]}, "run_times": {"this_property": ["Our DFT code, r²SCAN single point with density of states (24 atoms, 140 k-points, 728-point k-mesh for the density of states, spin-polarised): 7.6 min on 16 vCPUs (AMD EPYC)."]}}